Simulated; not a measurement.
{"formula": "Ba3NbP3O", "space_group": "Pnma", "property": "electric field gradients and quadrupole couplings", "method": {"name": "r²SCAN+rVV10", "program": "dft", "known_error": "In our tests on 74 crystals, 83 quadrupole couplings of various elements lay typically 10% from the measured ones, and within 25% four times in five, though small ones can be far off."}, "notes": ["The gradients are for atoms at rest. Vzz is the tensor's principal value of largest size. A coupling is the size of eQVzz/h, for the isotope's tabulated quadrupole moment Q (Stone, IAEA, INDC(NDS)-0833, 2021). A site's number counts its element's sites in the structure's order.", "The remaining notes are on the crystal's structure and ground state.", "The gap in r²SCAN+rVV10 is typically 20 to 30% too narrow, by our tests."], "values": {"sites": {"Ba1": {"Vzz_1e21_V_per_m2": -8.28, "asymmetry": 0.37, "isotope": "137Ba", "quadrupole_coupling_size_MHz": 47.3, "highest_NQR_line_MHz": 24.2}, "Ba2": {"Vzz_1e21_V_per_m2": -6.45, "asymmetry": 0.46, "isotope": "137Ba", "quadrupole_coupling_size_MHz": 36.8, "highest_NQR_line_MHz": 19.1}, "Nb": {"Vzz_1e21_V_per_m2": -5.66, "asymmetry": 0.03, "Vzz_axis": "along b", "isotope": "93Nb", "quadrupole_coupling_size_MHz": 43.8, "highest_NQR_line_MHz": 7.3}, "P1": {"Vzz_1e21_V_per_m2": -2.26, "asymmetry": 0.47}, "P2": {"Vzz_1e21_V_per_m2": -3.42, "asymmetry": 0.23}, "O": {"Vzz_1e21_V_per_m2": -0.51, "asymmetry": 0.57, "isotope": "17O", "quadrupole_coupling_size_MHz": 0.314, "highest_NQR_line_MHz": 0.089}}}, "structure": {"cell": {"a": 6.634, "b": 10.927, "c": 13.254}, "sites": [["Ba", "4c", 0.2242, 0.25, 0.1287], ["Ba", "8d", 0.2464, 0.5449, 0.3675], ["Nb", "4c", 0.1654, 0.25, 0.5458], ["P", "4c", 0.2262, 0.25, 0.3689], ["P", "8d", 0.2369, 0.5578, 0.1161], ["O", "4c", 0.3827, 0.25, 0.9465]], "relaxed_in": "r²SCAN+rVV10", "starting_structure": "a guess, made by putting other elements into another crystal's structure, and relaxing or resizing it with learned potentials"}, "ground_state": {"method": "r²SCAN+rVV10", "program": "dft", "energy_above_hull_meV_per_atom": 0, "magnetic_order": "none"}, "notes_on_the_results": {"notes": ["By Löwdin's projections, Nb's d orbitals hold 3.81 electrons, and dxy + dx²−y² − (dxz + dyz)/2 − dz² is −0.26, with z along the axis of Vzz. These counts move charge from anions to cations, so they compare only between sites with like neighbours, and to about 0.03 electron. A positive imbalance makes Vzz more positive, but uneven p orbitals, which aren't counted, often outweigh it."]}, "run_times": {"this_property": ["r²SCAN+rVV10 single point with electric field gradients (32 atoms, 54 k-points): 34 s on 16 vCPUs (AMD EPYC).", "r²SCAN+rVV10 single point (32 atoms, 54 k-points): 55 s on 16 vCPUs (AMD EPYC).", "Together these used 24 vCPU-minutes."]}}